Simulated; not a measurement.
{"formula": "Pb3BiV3O12", "space_group": "Cc", "property": "relaxed structure and ground state", "method": {"name": "r²SCAN+D3", "program": "dft", "in_general": "The crystal is relaxed with density functional theory in a plane-wave PAW code, using r²SCAN+D3, with spin. That is r²SCAN, a meta-GGA functional, with the D3(BJ) correction for dispersion forces. DFT starts from a learned potential's guess (PET-MAD or PET-OMat) where that lies near the starting structure, and from the starting structure too where the guess goes far. A few collinear magnetic orders are tried wherever a moment survives, and the relaxation keeps the starting symmetry unless such an order lowers it. All this is at 0 K, for perfectly ordered crystals, without zero-point energy, spin–orbit coupling or a Hubbard U. D3 adds an attraction between pairs of atoms, whose strength goes by their elements and their numbers of neighbours. It is used with Becke–Johnson damping and without its three-body term. D4 has one, but its pair terms differ too, since they depend on charges and have other fitted numbers. In the binding between layers, chains or molecules, that difference outweighed the triples in about half of 38 crystals that we compared. For some elements the pairs' strength can change abruptly with the number of neighbours, which put steps of up to 75 meV per atom in the energies of their measured crystals as we scaled the cells. Such steps turned up with Cr, Mn, Fe, Co, Ni, Ge, Mo, Tc, Ru, Pd, In, Sn, W, Re, Tl and Pb, though seldom with some of them.", "caveats": ["Spin–orbit coupling, which is left out, may narrow this gap. In our tests on 266 insulators with bismuth, pooled over methods from PBE and r²SCAN to hybrids and G₀W₀, it took 0.45 eV off the gap in the median, and up to 1.7.", "The real crystal is cubic, with Pb and Bi mixed on one site. This is an ordered model of it."]}, "notes": ["The dispersion term of r²SCAN+D3 can change abruptly with an atom's number of neighbours. As we scaled measured crystals' cells, this put steps of up to 6 meV per atom in the energies of some with Pb. We didn't check this crystal or its elements' references for such a step. One could make its cell and energy wrong."], "structure": {"cell": {"a": 10.721, "b": 15.156, "c": 9.28, "beta": 125.28}, "sites": [["Pb", "4a", 0, -0.0015, 0], ["Pb", "4a", 0.0809, 0.4238, 0.3497], ["Pb", "4a", 0.0992, 0.251, 0.6919], ["Bi", "4a", 0.3352, 0.1663, 0.3487], ["V", "4a", 0.2523, 0.3718, 0.1019], ["V", "4a", 0.3128, 0.0629, 0.9726], ["V", "4a", 0.4425, 0.3105, 0.7186], ["O", "4a", 0.0521, 0.1161, 0.1951], ["O", "4a", 0.0669, 0.3466, 0.925], ["O", "4a", 0.1475, 0.0801, 0.773], ["O", "4a", 0.2514, 0.3289, 0.5731], ["O", "4a", 0.2592, 0.4041, 0.2812], ["O", "4a", 0.2812, 0.0776, 0.1341], ["O", "4a", 0.3138, 0.4571, 0.0398], ["O", "4a", 0.3628, 0.2791, 0.1572], ["O", "4a", 0.3805, 0.0432, 0.4917], ["O", "4a", 0.4452, 0.1338, 0.9974], ["O", "4a", 0.4793, 0.2063, 0.6778], ["O", "4a", 0.4875, 0.3216, 0.9262]], "relaxed_in": "r²SCAN+D3", "starting_structure": "a calculated one from the Materials Project", "before_relaxation": {"space_group": "Cc", "cell": {"a": 11.003, "b": 15.57, "c": 9.503, "beta": 125.3}, "sites": [["Pb", "4a", 0, 0.0002, 0], ["Pb", "4a", 0.0864, 0.4191, 0.3472], ["Pb", "4a", 0.0964, 0.2487, 0.6815], ["Bi", "4a", 0.3428, 0.1626, 0.3451], ["V", "4a", 0.2538, 0.3735, 0.096], ["V", "4a", 0.3171, 0.0626, 0.9686], ["V", "4a", 0.4443, 0.3114, 0.7163], ["O", "4a", 0.055, 0.116, 0.1949], ["O", "4a", 0.0702, 0.3467, 0.9161], ["O", "4a", 0.1553, 0.0787, 0.7672], ["O", "4a", 0.2532, 0.3279, 0.5711], ["O", "4a", 0.2575, 0.405, 0.2728], ["O", "4a", 0.2792, 0.0784, 0.1244], ["O", "4a", 0.314, 0.4598, 0.0364], ["O", "4a", 0.3662, 0.2824, 0.1552], ["O", "4a", 0.3874, 0.0427, 0.491], ["O", "4a", 0.4486, 0.1339, 0.9962], ["O", "4a", 0.4806, 0.208, 0.675], ["O", "4a", 0.4862, 0.3248, 0.9222]]}}, "values": {"volume_Å3_per_atom": 16.2, "density_g_per_cm3": 6.34, "formation_energy_eV_per_atom": -2.098, "band_gap_eV": 2.85, "least_direct_gap_eV": 2.95, "magnetic_order": "none"}, "notes_on_the_results": {"notes": ["Relaxed Pb₃BiV₃O₁₂: space group Cc, 38 atoms in the primitive cell, 16.20 Å³ per atom, 6.34 g/cm³", "Neighbours: Pb1 and Pb3 have 6 O at 2.30 to 2.79 Å. Pb2 has 6 O (3 at 2.31 to 2.37 and 3 at 2.66 to 2.77 Å). Bi has 6 O (3 at 2.16 to 2.19 and 3 at 2.57 to 2.61 Å). V1, V2 and V3 have 4 O at 1.69 to 1.74 Å [VO₄ tetrahedron]. O1, O8 and O11 have 1 V at 1.71 to 1.72 Å, 1 Pb at 2.37 to 2.41 Å and 1 Bi at 2.57 to 2.61 Å. O2, O6 and O9 have 1 V at 1.73 to 1.74 Å, 1 Bi at 2.16 to 2.19 Å (V–O–Bi 142 to 143°) and 1 Pb at 2.77 to 2.79 Å. O3 and O5 have 1 V at 1.69 Å and 2 Pb at 2.36 to 2.66 Å. O4, O7, O10 and O12 have 1 V at 1.69 to 1.70 Å and 2 Pb (1 at 2.30 to 2.36 and 1 at 2.66 to 2.75 Å). The shortest Pb–V distance is 3.64 Å and Bi–V 3.65 Å.", "Formation energy: −2.098 eV per atom, from fcc Pb (space group Fm-3m), rhombohedral Bi (space group R-3m), bcc V (space group Im-3m) and O₂ molecules.", "Magnetism: no moments survive from a start with parallel spins.", "Band gap (r²SCAN+D3): 2.85 eV, indirect, from the zone-boundary point k = (1, 0, −0.5) to a point near k = (0, 0.5, 0). The least direct gap is 2.95 eV, at a point near k = (0.03, 1, −0.43). Spin–orbit coupling, which is left out, may narrow this gap. In our tests on 266 insulators with bismuth, pooled over methods from PBE and r²SCAN to hybrids and G₀W₀, it took 0.45 eV off the gap in the median, and up to 1.7. Here k is in the reciprocal axes of the conventional cell."]}, "run_times": {"this_calculation": ["The learned potential PET-OMat, first guess at the structure, which DFT may not use (38 atoms): 11 s on 4 vCPUs (AMD EPYC).", "r²SCAN+D3 single point, 2 runs (38 atoms): 35 s (4×4×4 k-mesh) and 38 s (3×3×3 k-mesh, spin-polarised) on 16 vCPUs (AMD EPYC).", "r²SCAN+D3 relaxation (38 atoms, 3×3×3 k-mesh, 7 steps): 26 s on 16 vCPUs (AMD EPYC).", "r²SCAN+D3 single point with band energies, 3 runs (38 atoms, 3×3×3 k-mesh): from 24 s (bands at 25 k-points) to 46 s (bands at 61 k-points) on 16 vCPUs (AMD EPYC), summing to 1.8 min.", "s-dftd3, D3 dispersion energies at several volumes (38 atoms): 1 s on 4 vCPUs (AMD EPYC).", "Together these used 57 vCPU-minutes."]}}